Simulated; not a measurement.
{"what": "Modifying a surface, as before an etch: added O, on bare Nb(110)", "coverage": "12 O atoms in the cell, which is 13.0 per nm², or 1 for each (1×1) cell of the unreconstructed face", "series": "The coverage changes, through 1, 3, 4, 6, 9, 12, 18 and 24 in the cell.", "method": "Plane-wave PAW DFT in our DFT code, with a smooth cutoff centred on 570 eV, a shifted 3×4 mesh, a dipole correction, and Gaussian smearing of 0.2 eV, extrapolated to zero. Slabs and gases were relaxed in r²SCAN+rVV10. RPBE and rev-vdW-DF2 are single points on the r²SCAN+rVV10 structures and lattice, and of those only rev-vdW-DF2 has dispersion. The cell keeps the untreated lattice, so a modified layer can be strained. Energies have no zero-point, thermal or spin–orbit terms, and none is a barrier. Each slab's energy had a search for lower electronic states, spin-polarised ones included. Each gas is the lowest of a few shapes, in each functional's own lowest spin, which needn't be the measured ground state.", "starting_surface": "Nb₆₀, over 92.1 Å². The slab was cut from the bulk crystal, with 5 atomic layers. The lowest 2 are held at the bulk's places.", "search": "Basin hopping with short anneals, on the learned potentials PET-MAD-XS and PET-MAD-S (1.6), which have no spin, tried 27,892 structures, with the added atoms on the surface, in its bonds and beneath it. From the lowest, 200 more were tried on another learned potential. The lowest structures on like materials, at a lower coverage (repeated at other sites) and with other added elements were also tried here, first on a learned potential. The surface's own atoms could move, but none was added or lost. A structure didn't count if a molecule had come off, if two like added atoms had bonded, if one lay among the held atoms, or if it stood over 6 Å above the starting top. DFT calculated 20 of them and relaxed 12, with PET-MAD-S choosing the optimiser's steps. DFT ranked them without spin, apart from the few that had a search for lower states, and then tried 3 of the others again with spin. The lowest in this cell needn't be the real surface's form, nor one that it can reach.", "known_errors": "This kind's check against measurements passed for structures, and missed for energies and levels. In r²SCAN+rVV10, 25 bond lengths of adatoms on metals, Si and Ge were off by a mean 1.3% (0.03 Å), and the commonest site was right in all 30 layers, though for I on Ni(100) the lowest structure was a rebuilt one, and not the measured overlayer. It overbound H, O, Cl and I on metals by a mean 12% of the bond to the free atom (0.41 eV in 14 cases, against a mark of 8%), and by 28% in the four with a halogen. On those 14, rev-vdW-DF2 erred by 12% and RPBE by 5%. They take the lowest calculated coverage, which can be below the measured one. In r²SCAN+rVV10, eight changes of a work function, ionisation energy or electron affinity were off by a mean 38% (0.51 eV, against a mark of 25%), and 11 of 12 measured signs were right. The largest error was 87% (2.6 eV), for O on diamond, where the search found a rebuilt layer that the real surface needn't have. Against nine measured enthalpies of reactions among main-group gases, the bare electronic energies were off by a mean 2% (0.16 eV) in r²SCAN+rVV10, 8% in RPBE, 5% in rev-vdW-DF2 and 2% in HSE06. Against four of tungsten's fluorides, which also lack spin–orbit coupling, r²SCAN+rVV10 overbound by a mean 7% (0.9 eV). Removal energies haven't been checked against measurements, and aren't etch rates. They can jump by several eV between coverages, with how well the hole heals. Of about 1,600 whose remaining atoms another calculation also reached, a fifth were over 10% lower with the rest in its lowest known form. RPBE's removal energies can be far below the others'. In one test each on Si, TiN and HfO₂, relaxing the slabs in RPBE at its own volume raised them by 1, 5 and 19% (up to 0.65 eV), which closed under a fifth of that difference. A second search, twice as hard and from another seed, ended over 0.05 eV a cell above or below the first in 3 of 78 plain overlayers, and in 33 of 76 rebuilt layers. Those 33 differed by a median 3% of the mean reaction energy (0.04 eV), and four by over 10%. On the same structures and one k-point, VASP differed from our DFT code by a mean 0.7% in both 173 reaction energies (0.01 eV) and 100 removal energies (0.03 eV). Lower structures can still have been missed. A rebuilt layer's shift of levels depends on the structure that its search ended in, which all the methods share. In 76 such layers a second search moved it by a mean 22% (0.24 eV) in r²SCAN+rVV10, and by up to 2 eV, with a change of sign. It moved 78 plain overlayers' shifts by a mean 4%, and seven of those by 0.05 to 0.5 eV.", "lowest_structure_in_r²SCAN+rVV10": "Back bonds broken in the cell: 0. Added atoms that lie beneath a neighbour: 3.", "reaction_energies_eV (negative is downhill)": [{"reaction": "1/2 O₂(g) → O(surface)", "mean_from_the_starting_surface": {"r²SCAN+rVV10": -4.83, "RPBE": -4.0, "rev-vdW-DF2": -4.56}, "methods_on_its_sign": "they agree", "mean_from_9_to_12_in_the_cell": {"r²SCAN+rVV10": -4.36, "RPBE": -3.35, "rev-vdW-DF2": -4.02}}, {"reaction": "O(g) → O(surface)", "mean_from_the_starting_surface": {"r²SCAN+rVV10": -7.66, "RPBE": -6.89, "rev-vdW-DF2": -7.64}, "methods_on_its_sign": "they agree"}, {"reaction": "H₂O(g) → O(surface) + H₂(g)", "mean_from_the_starting_surface": {"r²SCAN+rVV10": -2.34, "RPBE": -1.64, "rev-vdW-DF2": -2.13}, "methods_on_its_sign": "they agree"}], "taking_off_an_atom": {"about": "The energy to take one atom of the surface into the gas, alone or with ligands from within 5 Å. PET-MAD-S ranked up to 12 unlike atoms that have enough within that reach, mostly with only their own and the nearest others, and DFT relaxed what the easiest of those left behind. That had no further search, so each value is an upper bound on its reaction's energy in this cell. A lone atom was taken from a modified site. Bonds and moves are net changes, since a like atom can drop into the hole. Only these products were tried.", "from_this_surface": [{"leaves_as": "Nb(g)", "its_unpaired_electrons_in_r²SCAN+rVV10": 5, "energy_eV": {"r²SCAN+rVV10": 6.78, "RPBE": 6.19, "rev-vdW-DF2": 7.32}, "methods_on_the_sign": "they agree", "bonds_cut": {"Nb–Nb": 6, "Nb–O": 2}, "net_bonds_gained_by_the_rest": {"Nb–Nb": 1, "Nb–O": 2}, "atoms_tried": 12, "largest_move_of_the_rest_Å": 1.47}, {"leaves_as": "NbO₂(g)", "its_unpaired_electrons_in_r²SCAN+rVV10": 1, "energy_eV": {"r²SCAN+rVV10": 8.21, "RPBE": 5.91, "rev-vdW-DF2": 7.51}, "methods_on_the_sign": "they agree", "bonds_cut": {"Nb–Nb": 7, "Nb–O": 5}, "net_bonds_gained_by_the_rest": {"Nb–Nb": -1}, "its_ligands": "It had 2 of its 2 ligands already.", "atoms_tried": 12, "largest_move_of_the_rest_Å": 0.69}], "from_the_starting_surface": [{"leaves_as": "Nb(g)", "its_unpaired_electrons_in_r²SCAN+rVV10": 5, "energy_eV": {"r²SCAN+rVV10": 8.08, "RPBE": 7.62, "rev-vdW-DF2": 8.63}, "methods_on_the_sign": "they agree", "bonds_cut": {"Nb–Nb": 6}, "atoms_tried": 2, "largest_move_of_the_rest_Å": 0.13}]}, "the_modified_layer": {"about": "All in r²SCAN+rVV10, as means over each group. For the surface's own atoms, two numbers are the values before and after the modification. Bonds are judged by distance. A back bond joins two of the starting surface's atoms, other than H and terminal groups, and counts as broken once it's 25% longer or another atom has gone into it. ICOHP (more negative for a stronger covalent bond, and not a bond energy) and the bond order ICOBI come from our DFT code's own, still provisional projection, and compare only between bonds of the same elements. Bader's charges are left out where their basins are in doubt. Löwdin's depend on the projection, and show only trends.", "added_atoms": [{"atoms": "6 O, bonded to 3 Nb", "height_over_those_Å": 1.11, "Bader_charge_e": -1.21, "Löwdin_charge_e": -0.64, "O–Nb": {"length_Å": 2.046, "range_Å": [1.96, 2.11], "ICOHP_eV": -4.33, "ICOBI": 0.57}}, {"atoms": "3 O, bonded to 6 Nb, with at least one of those over 0.6 Å above it", "height_over_those_Å": 0.0, "Bader_charge_e": -1.38, "Löwdin_charge_e": -0.62, "O–Nb": {"length_Å": 2.193, "range_Å": [2.04, 2.3], "ICOHP_eV": -2.62, "ICOBI": 0.3}}, {"atoms": "2 O, bonded to 3 Nb", "height_over_those_Å": 1.04, "Bader_charge_e": -1.23, "Löwdin_charge_e": -0.67, "O–Nb": {"length_Å": 2.077, "range_Å": [1.99, 2.21], "ICOHP_eV": -4.12, "ICOBI": 0.54}}, {"atoms": "1 O, bonded to 5 Nb", "height_over_those_Å": 0.58, "Bader_charge_e": -1.36, "Löwdin_charge_e": -0.65, "O–Nb": {"length_Å": 2.159, "range_Å": [2.01, 2.27], "ICOHP_eV": -3.06, "ICOBI": 0.36}}], "lowest_and_highest_added_atom_over_the_starting_top_Å": [-3.32, 1.53], "mean_distance_to_the_nearest_like_added_atom_Å": {"O": 3.06}, "the_surface's_atoms": [{"atoms": "13 Nb, bonded to 1 O of the added atoms", "rise_Å": 0.08, "Bader_charge_e": [0.05, 0.23], "change_of_Löwdin_charge_e": 0.1, "back_bonds_an_atom": {"before": 8.0, "kept": 8.0, "new": {"Nb": 0.2}}, "kept_back_bonds": {"to": "Nb", "length_Å": [2.844, 2.918], "ICOHP_eV": [-1.86, -1.66], "ICOBI": [0.458, 0.415]}}, {"atoms": "11 Nb, bonded to 2 O of the added atoms", "rise_Å": 0.29, "Bader_charge_e": [-0.06, 0.66], "change_of_Löwdin_charge_e": 0.43, "back_bonds_an_atom": {"before": 6.5, "kept": 6.5, "new": {"Nb": 0.3}}, "kept_back_bonds": {"to": "Nb", "length_Å": [2.832, 2.897], "ICOHP_eV": [-2.05, -1.59], "ICOBI": [0.556, 0.413]}}, {"atoms": "4 Nb, bonded to 3 O of the added atoms", "rise_Å": 0.38, "Bader_charge_e": [-0.1, 1.02], "change_of_Löwdin_charge_e": 0.65, "back_bonds_an_atom": {"before": 6.0, "kept": 6.0, "new": {"Nb": 0.2}}, "kept_back_bonds": {"to": "Nb", "length_Å": [2.827, 2.898], "ICOHP_eV": [-2.13, -1.51], "ICOBI": [0.602, 0.396]}}], "broken_back_bonds_in_the_cell": 0}, "levels_eV": {"work_function_before_and_after": {"r²SCAN+rVV10": [4.69, 4.72], "RPBE": [4.38, 4.46], "rev-vdW-DF2": [4.72, 4.92]}, "its_change": {"r²SCAN+rVV10": 0.03, "RPBE": 0.08, "rev-vdW-DF2": 0.2}}, "other_structures": {"others_that_r²SCAN+rVV10_relaxed_to_within_0.01_to_0.2_eV_a_cell": 6, "some_with_other_sites_or_bonds (which needn't be the next lowest)": [{"r²SCAN+rVV10_energy_above_this_one_eV_a_cell": 0.97, "added_atoms": "9 O bonded to 3 Nb; 3 O bonded to 5 Nb. Broken bonds of the surface's own: 0. New ones: 1."}]}, "structure": {"about": "Relaxed in r²SCAN+rVV10, in Cartesian Å, and without its 24 deepest atoms.", "cell": [[10.925, 0.0, 0.0], [-3.973, 8.427, 0.0], [0.0, 0.0, 29.0]], "added": ["O 0.50 2.43 12.75", "O 5.59 3.82 12.75", "O 8.39 0.98 12.71", "O 6.31 6.77 12.67", "O -1.84 7.86 12.61", "O 8.93 4.11 12.60", "O 4.95 1.07 12.59", "O 0.67 6.40 12.51", "O 3.25 4.67 11.71", "O 3.81 3.31 7.97", "O 3.42 0.54 7.92", "O 8.94 0.54 7.90"], "others": ["Nb 1.30 0.94 11.68", "Nb 4.25 2.68 11.67", "Nb 6.74 0.98 11.65", "Nb 9.67 2.27 11.63", "Nb 5.11 5.52 11.63", "Nb 7.25 3.79 11.59", "Nb 1.48 3.72 11.58", "Nb -0.66 5.21 11.55", "Nb -0.09 8.11 11.48", "Nb -3.00 6.57 11.41", "Nb 5.40 8.09 11.40", "Nb 2.34 6.68 11.32", "Nb 3.30 4.63 9.44", "Nb 2.76 1.84 9.40", "Nb 8.17 1.82 9.30", "Nb 5.71 3.07 9.20", "Nb 0.31 3.04 9.19", "Nb 6.40 5.84 9.10", "Nb 10.81 0.23 9.08", "Nb 8.80 4.43 9.08", "Nb 3.93 7.33 9.08", "Nb 0.89 5.86 9.08", "Nb 5.32 0.23 9.06", "Nb -1.51 7.27 9.05", "Nb 1.95 3.60 6.77", "Nb 4.90 4.89 6.75", "Nb 1.50 0.78 6.74", "Nb 2.50 6.36 6.73", "Nb 9.88 2.19 6.73", "Nb 7.38 3.58 6.71", "Nb 7.00 0.76 6.71", "Nb -2.97 6.35 6.70", "Nb -0.55 4.95 6.69", "Nb 4.48 1.97 6.54", "Nb 0.07 7.56 6.52", "Nb 5.55 7.60 6.50"]}, "run_times": ["r²SCAN+rVV10 relaxation of the starting surface in our DFT code, with other functionals' single points (60 atoms): 4,044 s on 16 vCPUs (Intel Xeon).", "r²SCAN+rVV10 relaxations of a gas in our DFT code, with other functionals' single points, 6 runs (1 to 3 atoms): 29 to 966 s each on 8 vCPUs (AMD EPYC, Intel Xeon).", "relaxations with the treatment undone, on the learned potential PET-MAD-S (1.6): 14 s on 32 vCPUs (AMD EPYC).", "r²SCAN+rVV10 relaxations of the surfaces that products leave behind, in our DFT code, with other functionals' single points, 2 runs (59 to 69 atoms): 915 to 2,864 s each on 32 vCPUs (AMD EPYC).", "basin hopping on the learned potentials PET-MAD-XS and PET-MAD-S (1.6), 2 runs (72 atoms): 1,705 to 2,538 s each on 16 vCPUs (AMD EPYC).", "random changes to structures, with no calculation: 6 s on 4 vCPUs (Intel Xeon).", "relaxations with a learned potential, and not DFT, 5 runs (72 atoms): 1 to 29 s each on one shared H100.", "r²SCAN+rVV10 relaxations of a coverage's candidates in our DFT code, with other functionals' single points, 2 runs (72 atoms): 1,918 to 4,632 s each on 32 vCPUs (AMD EPYC)."]}